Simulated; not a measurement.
{"formula": "Y6Co2Au", "space_group": "Immm", "property": "relaxed structure and formation energy", "method": {"name": "r²SCAN", "program": "dft", "known_error": "On magnetic metals in our tests, it missed measured formation enthalpies by 0.08 eV per atom and volumes by 2% on average. Its competing phases and elements may have used any of our builds. Put on one zero, their energies agreed within 0.13 meV per atom in nine of ten, but about one magnetic run in fifty ended in another state."}, "notes": ["A learned potential took the relaxation's first steps, and DFT finished it. No distortion of lower symmetry was looked for, except any that an order of spins or orbitals brings, so the crystal may be unstable against one.", "The values with spin–orbit coupling rest on a further run, with no atom moved and the spins started along c. All the others leave it out.", "The hull is built from a list of measured and predicted phases of these elements, in the same method. Most of those were relaxed by a learned potential and then loosely by DFT, which in a few left the potential's cell as it was.", "In our tests the cohesive energies of 22 transition metals missed by 0.4 eV per atom on average, and a compound carries its elements' errors in proportion.", "The states at the Fermi level are averaged over about 0.1 eV.", "A label such as Y1 counts that element's sites, in the structure's order.", "The formation energy is relative to hcp Y (ferromagnetic in r²SCAN, unlike the real metal; the moments lower that metal by about 40 meV per Y atom), ferromagnetic fcc Co (lower in r²SCAN than its usual form) and fcc Au.", "Our list of phases has no other structure of this formula, so none was compared.", "r²SCAN puts the magnetic metals Cr, Fe and Co too low in energy beside many of their compounds, so one that has been made can seem unstable, most of all where that element is among its competing phases. In our tests, the formation energies of CoSb, Co₂P, Zr₂Co, HfCo₂, FeGe, FeSi and Cr₃Si lay about 0.1 to 0.2 eV per atom above measured ones, but those of Pt's alloys with Cr or Fe (CrPt₃, FePt, FePt₃ and Fe₃Pt) lay about as far below.", "r²SCAN can give a metal moments that are too large, or that the real one lacks, and can choose the wrong order."], "values": {"formation_energy_eV_per_atom": -0.248, "energy_above_hull_meV_per_atom": 40, "cohesive_energy_eV_per_atom": 4.43, "band_gap_eV": 0.0, "states_at_fermi_level_per_eV_per_atom": 0.72, "unenhanced_sommerfeld_coefficient_mJ_per_K2_per_mol_of_atoms": 1.7, "density_g_per_cm3": 6.35, "volume_Å3_per_atom": 24.66, "magnetic_order": "ferrimagnetic", "kind_of_order_is_decided_in_this_method": true, "net_moment_μB_per_formula_unit": 0.38, "formation_energy_with_spin_orbit_eV_per_atom": -0.258, "band_gap_with_spin_orbit_eV": 0.0, "states_at_fermi_level_with_spin_orbit_per_eV_per_atom": 0.73, "dimensions_of_bonding": 3, "is_polar": false, "nearest_neighbours_Å": {"Co–Co": 2.17, "Y–Co": 2.76, "Y–Au": 2.93}, "neighbours": {"Y1": "2 Co at 2.76 and 3.29 Å, 2 Au at 2.93 and 3.39 Å and 8 Y at 3.47 to 3.54 Å", "Y2": "3 Co (1 at 2.83 and 2 at 2.84 Å), 1 Au at 3.26 Å and 9 Y at 3.47 to 3.62 Å", "Y3": "3 Co (2 at 2.85 and 1 at 3.35 Å, the nearest two 45° apart), 2 Au at 3.27 and 3.62 Å and 9 Y at 3.49 to 3.62 Å", "Co1 and Co2": "1 Co at 2.17 to 2.24 Å and 8 Y (6 at 2.76 to 2.85 and 2 at 3.29 to 3.35 Å)", "Au1": "12 Y (4 at 3.26, 4 at 3.39 and 4 at 3.62 Å) [icosahedron]", "Au2": "8 Y (4 at 2.93 and 4 at 3.27 Å)"}, "shortest_distances_of_other_pairs_Å": {"Co–Au": 3.72}, "lowest_mixture_of_other_formulas": [{"formula": "YCo", "space_group": "R-3m", "share_of_atoms": 0.444, "formation_energy_eV_per_atom": -0.116, "structure_is_from": "the Materials Project"}, {"formula": "Y2Au", "space_group": "Pnma", "share_of_atoms": 0.333, "formation_energy_eV_per_atom": -0.709, "structure_is_from": "the Materials Project"}, {"formula": "Y", "share_of_atoms": 0.222}], "energy_above_that_mixture_meV_per_atom": 40}, "structure": {"cell": {"a": 9.37, "b": 9.673, "c": 9.797}, "sites": [["Y", "8l", 0, 0.2943, 0.2201], ["Y", "8m", 0.2067, 0, 0.1783], ["Y", "8n", 0.2922, 0.316, 0], ["Co", "4g", 0, 0.1156, 0], ["Co", "4i", 0, 0, 0.3892], ["Au", "2b", 0, 0.5, 0.5], ["Au", "2d", 0.5, 0, 0.5]], "relaxed_in": "r²SCAN", "before_relaxation": {"source": "a calculated one from the Alexandria database", "space_group": "Immm", "cell": {"a": 9.328, "b": 9.621, "c": 9.857}, "sites": [["Y", "8l", 0, 0.2952, 0.222], ["Y", "8m", 0.2026, 0, 0.181], ["Y", "8n", 0.2911, 0.3148, 0], ["Co", "4g", 0, 0.1193, 0], ["Co", "4i", 0, 0, 0.3871], ["Au", "2b", 0, 0.5, 0.5], ["Au", "2d", 0.5, 0, 0.5]]}}, "run_times": {"relaxation_and_ground_state": ["The learned potential PET-OMat, first guess at the structure, which DFT may not use (18 atoms): 9 s on 4 vCPUs (AMD EPYC).", "r²SCAN single point, 2 runs (18 atoms): 17 s (96 k-points, light settings) and 22 s (3×3×3 k-mesh, spin-polarised) on 4 vCPUs (AMD EPYC).", "r²SCAN single point, 14 runs (spin-polarised): from 17 s (18 atoms, 96 k-points, light settings) to 2.1 min (36 atoms, 108 k-points) on 16 vCPUs (AMD EPYC), summing to 11 min.", "r²SCAN relaxation (18 atoms, 96 k-points, spin-polarised, 6 steps): 40 s on 16 vCPUs (AMD EPYC).", "r²SCAN single point, 9 runs (spin-polarised, light settings): from 93 s (36 atoms, 48 k-points) to 12 min (36 atoms, 64 k-points) on 16 vCPUs, summing to 36 min.", "r²SCAN single point with band energies (18 atoms, 6×6×6 k-mesh, bands at 107 k-points, spin-polarised): 82 s on 16 vCPUs (AMD EPYC).", "r²SCAN single point with density of states (18 atoms, 45 k-points, 360-point k-mesh for the density of states, spin-polarised): 27 s on 16 vCPUs (AMD EPYC).", "r²SCAN+SOC single point with density of states (18 atoms, 45 k-points, 360-point k-mesh for the density of states): 99 s on 16 vCPUs (AMD EPYC).", "Together these used 13 vCPU-hours."]}}